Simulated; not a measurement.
{"formula": "CdZn4Te4S", "space_group": "Imm2", "property": "point defect", "of": {"defect": "S vacancy"}, "method": {"name": "HSE06 supercell at one k-point, with the atoms held where r²SCAN+rVV10 left them after a search in PBEsol, and corrected for its size", "program": "VASP 6.6.1, with our DFT code for the band gap and the permittivities, and pydefect 0.10.1 for the correction", "known_error": "Seven anion vacancies' levels were 0.5 eV from measured ones on average."}, "notes": ["Charges from +2 to −2 were calculated, in a supercell of 50 atoms whose images lie 10.5 Å apart. There, at one mean-value k-point, away from Γ, VASP relaxed 13 defect structures with PBEsol, and then, with r²SCAN+rVV10, the best at each charge that the defect held. A relaxation stops, often at its first step in the second functional, once it is predicted to gain under 4 meV more in the first or 8 meV in the second, and that gain is counted. One that runs out of steps may have up to 50 meV left. The size correction (after Kumagai and Oba) uses a static permittivity of 10.2 to 10.3 by axis.", "The remaining notes are on the crystal's structure and ground state.", "The gap in r²SCAN+rVV10 is typically 20 to 30% too narrow, by our tests.", "With spin–orbit coupling a gap in r²SCAN+rVV10 is usually too narrow, so it needn't be nearer the real one than the gap without."], "caution": "Some of these results are doubtful; see the notes after them.", "structure": {"cell": {"a": 4.276, "b": 21.19, "c": 6.039}, "sites": [["Cd", "2a", 0, 0, 0], ["Zn", "4d", 0, 0.2031, 0.0543], ["Zn", "4d", 0, 0.4078, 0.0528], ["Te", "4d", 0, 0.1009, 0.3018], ["Te", "4d", 0, 0.3045, 0.3023], ["S", "2b", 0, 0.5, 0.2638]], "relaxed_in": "r²SCAN+rVV10", "starting_structure": "a calculated one, made by putting other elements into a structure from the Materials Project or the Crystallography Open Database and relaxing it with the learned potential PET-OMat"}, "values": {"host_band_gap_eV": 2.01, "stable_charges": [2, 0, -2], "further_charges_may_be_stable": true, "transition_levels": [{"charges": "+2/0", "above_valence_band_eV": 0.58, "below_conduction_band_eV": 1.43}, {"charges": "0/-2", "above_valence_band_eV": 1.72, "below_conduction_band_eV": 0.29}]}, "ground_state": {"method": "r²SCAN+rVV10", "program": "our DFT code", "energy_above_hull_meV_per_atom": 28, "magnetic_order": "none"}, "notes_on_the_results": {"notes": ["VASP then ran HSE06 on five of the defect's structures and on the perfect cell, with the atoms held. Those are the states that were stable in r²SCAN or might become so, and the hybrid hasn't tested any other charge. The valence-band top is the perfect cell's highest level, moved by r²SCAN's step from its k-point to the true top, and the gap of 2.0 eV is HSE06's by our DFT code. These values leave out spin–orbit coupling, which narrows the ground state's gap by 0.20 eV.", "As the Fermi level rises through the gap, the defect's charge goes from +2 to 0, then −2. (+2/0) lies 0.58 eV above the valence-band top and 1.43 eV below the conduction-band bottom. It takes more than one electron at once (negative U), and there the charge +1 lies 0.54 eV higher. (0/−2) lies 1.72 eV above the valence-band top and 0.29 eV below the conduction-band bottom. It takes more than one electron at once, but there the charge −1 lies 0.00 eV higher, so near that a negative U isn't shown.", "Counting from the valence-band top, the study from r²SCAN+rVV10's energies, in the same gap, has (+2/0) at 0.41 eV; (0/−1) at 1.57 eV; (−1/−2) at 1.63 eV.", "At a charge of +2, its 2 nearest Zn (at first 2.33 Å away) move about 0.7 Å outwards, and its 2 nearest Cd (at first 2.57 Å away) move about 0.7 Å outwards. At a charge of 0, its 2 nearest Zn (at first 2.33 Å away) move by up to 0.6 Å outwards and 0.4 Å inwards, and its 2 nearest Cd (at first 2.57 Å away) move about 0.65 Å inwards. At a charge of −2, its 2 nearest Zn (at first 2.33 Å away) move about 0.4 Å inwards, and its 2 nearest Cd (at first 2.57 Å away) move about 0.55 Å inwards.", "That near the conduction-band bottom, and at so high a charge, (0/−2) may not lie in the gap at all, given the error of the correction for the cell's size."]}, "run_times": {"this_property": ["Our DFT code, r²SCAN single point (10 atoms, 36 k-points): 5 s on 4 vCPUs (AMD EPYC 9R45).", "Our DFT code, r²SCAN single point (10 atoms, 200 k-points): 8 s on 16 vCPUs (Intel Xeon).", "Our DFT code, r²SCAN single point with band energies, 3 runs (10 atoms): from 15 s (36 k-points, bands at 4 k-points) to 32 s (36 k-points, bands at 60 k-points) on 4 vCPUs (Intel Xeon), summing to 68 s.", "Our DFT code, HSE06 single point with band energies (10 atoms, 48 k-points, bands at 1 k-point): 57 s on 16 vCPUs (AMD EPYC).", "Our DFT code, r²SCAN DFPT Γ-point phonons, permittivity and Born charges with their ground state (10 atoms, 64 k-points, 432-point k-mesh for the density and further k-points of its own for the field's response): 7 s on one H100 GPU.", "pydefect, finite-size charge corrections, 18 runs: 2 to 3 s each on 4 vCPUs (AMD EPYC), summing to 47 s.", "Its runs, timed or not, include those on the perfect crystal, and the semilocal search for the defect's structures."]}}